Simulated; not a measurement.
{"step": "Al(C2H5)(Cp)* → Al(C2H5)* + (Cp)*", "abbreviations": {"Cp": "cyclopentadienyl, C5H5"}, "face": "RhAl(110)", "about": "Part of a network of reactions for the thermal atomic layer deposition of RhAl on itself. The slab was cut from the crystal at rev-vdW-DF2's lattice (a = 2.990 Å), and is 6.4 Å thick, with its lowest 50% of atoms held and Al and Rh outermost. In rev-vdW-DF2 it had the lowest surface energy of 8 endings of 5 low-index faces that aren't polar, each in its smallest cell, at chemical potentials midway between those of the film's equilibria with its two neighbouring solids. In rev-vdW-DF2's tests of this slab with Cl, CO and an adatom, a finer k-mesh than the energies' moved an energy of adsorption by up to 0.04 eV (2.3%), a wider cell (where the site was the same) by 0.009 eV (0.5%), and more held layers by 0.06 eV (3.7%), where the percentages are of those energies' mean size.", "method": "Plane-wave PAW DFT in our DFT code. rev-vdW-DF2 made the structures and vibrations, from starts that learned potentials proposed, and r²SCAN+rVV10, optB88-vdW and RPBE are single points on those structures. optB88-vdW is close kin to rev-vdW-DF2, so their agreement shows little, and RPBE has no dispersion, so it binds large fragments too weakly. A star marks what is adsorbed. Each fragment is alone in its cell on a clean face, where a film that grows is crowded and rough. Energies are electronic, with no zero-point energy unless they say so. The slab is Al32Rh32, with its lowest 32 atoms held, in a cell of 1.01 nm² by 25 Å, with a dipole correction. Its k-mesh is 2×2 shifted for structures and 3×3 for energies, which are extrapolated from a Gaussian smearing of 0.2 eV. Each energy had a search for lower electronic states. rev-vdW-DF2's also tested for a magnet, and the other methods have spin only where it found one. Wavenumbers are with the slab held still, so by the reduced mass the stretch of a bond to one of its atoms is too low, by up to about half where that atom is much the lighter. Reactants and products are each at their lowest found, and apart, from runs that aren't among those timed here. Atoms count as bonded within 1.22 times the sum of their covalent radii plus 0.1 Å, and hollows of different stacking aren't told apart.", "search": "The learned potential PET-MAD began 32 scans, and refined the lowest, which it also tried at 24 other places. Another learned potential climbed from 32 copies of the lowest tops. DFT tried 3 of the lowest paths, and a lower one may exist. Moves between sites and conformers are taken to be faster than the step. One calculator jumped between all these structures, which is the likely cause of any warning on its trajectory's energy.", "known_errors": ["Against 15 barriers of small molecules on Ru, Rh, Ir and NiAl, derived from measurements (three are those of functionals that match molecular beams, one of them RPBE), the mean absolute error was 0.41 eV (46% of the mean size) in rev-vdW-DF2, 0.50 (55%) in r²SCAN+rVV10, 0.35 (39%) in optB88-vdW and 0.16 (18%) in RPBE. On average rev-vdW-DF2 put the 7 from the gas 0.56 eV (77%) too low, the 5 splittings on the surface 0.29 eV (31%) too low and the 3 recombinations 0.28 eV (22%) too high. In rev-vdW-DF2, 29 differences between them of over 0.2 eV (0.87 on average) were 58% off, and 86% had the right sign. So rev-vdW-DF2 missed our pass mark (0.2 eV and 25%, with differences under 50% off and 85% right in sign). RPBE met it. Trends between faces are barely tested. No measured case had a halogen, a precursor or a large ligand, or was on Mo or a silicide.", "In all 26 whole reactions that were checked against tabulated enthalpies (of metal halides, carbonyls and RuO₄), all four methods put the way from the gaseous precursor to the film too far uphill, by a mean 1.6 to 1.9 eV a molecule (47% to 57% of the mean size). Their spread doesn't show this error, and how it's shared among the steps is unknown.", "A random 162 steps were searched again on PET-MAD alone, about three times as hard and from another seed. In rev-vdW-DF2 its top was over 0.1 eV lower (about 14% of a typical barrier) in 24, and that much higher in 11. Only 10 of the lower ones were converged saddles that lead to the products, and those were at most 0.5 eV lower.", "As a test of the program alone, VASP made r²SCAN+rVV10 single points on the same structures for 1099 steps of smaller fragments without spin. Its barriers differed from our DFT code's by a mean 0.004 eV (0.6% of their mean size), and by at most 0.03."], "outcome": "The top is a saddle that was converged on DFT's forces, with a negative curvature along its mode. DFT relaxations from its two sides gave the structures before and after it. Those could stop at 0.05 eV/Å, so either may be a shelf and no true minimum.", "top_above_the_reactants_eV": {"rev-vdW-DF2": 0.27, "r²SCAN+rVV10": 0.34, "optB88-vdW": 0.21, "RPBE": 0.18, "range": "0.16 eV, 64% of their mean size (0.13 eV without RPBE)"}, "reaction_energy_eV": {"rev-vdW-DF2": 0.03, "r²SCAN+rVV10": 0.12, "optB88-vdW": -0.03, "RPBE": -0.19, "range": "0.31 eV, of values near zero (0.15 eV without RPBE)", "signs": "differ, but only by RPBE's"}, "rates": {"about": "By transition-state theory, at kT/h over the highest in free energy of the top and the two sides, with no tunnelling, diffusion or count of equivalent paths. Where two fragments meet, a constant is per site, and is to be multiplied by both coverages. The adsorbate's atoms vibrate harmonically on a rigid slab, with imaginary modes and those under 50 cm⁻¹ raised to that, which understates the entropy of what is loosely bound.", "°C": [200, 300, 400], "forward": {"rev-vdW-DF2_zero_point_change_to_the_top_eV": -0.01, "rev-vdW-DF2_prefactor_over_the_top_at_300_°C_per_s": "1.9e+13", "log10_rate_constant_per_s": {"rev-vdW-DF2": [10.5, 11.0, 11.4], "r²SCAN+rVV10": [9.7, 10.4, 10.9], "optB88-vdW": [11.1, 11.5, 11.8], "RPBE": [11.4, 11.8, 12.1], "range": [1.7, 1.4, 1.2], "range_without_RPBE": [1.4, 1.1, 0.9]}}, "backward": {"rev-vdW-DF2_zero_point_change_to_the_top_eV": -0.02, "rev-vdW-DF2_prefactor_over_the_top_at_300_°C_per_s": "1.1e+12", "log10_rate_constant_per_s": {"rev-vdW-DF2": [9.7, 10.1, 10.4], "r²SCAN+rVV10": [9.8, 10.2, 10.5], "optB88-vdW": [9.6, 10.0, 10.3], "RPBE": [8.3, 8.9, 9.4], "range": [1.5, 1.3, 1.1], "range_without_RPBE": [0.2, 0.2, 0.2]}}}, "in_rev-vdW-DF2": {"apart": {"Al(C2H5)(Cp)*": "Al to 2 Al and 2 Rh; C to 1 Rh (×4); C to 1 Al", "Al(C2H5)*": "Al to 2 Al and 2 Rh", "(Cp)*": "C to 1 Rh (×3)"}, "along_the_path": {"before": {"eV_against_the_top_on_the_structures_mesh": -0.23, "parting_Al1–C11_Å": 2.29, "bonded": "Al to 2 Al and 2 Rh; C to 1 Rh (×4); C to 1 Al"}, "top": {"eV_against_the_top_on_the_structures_mesh": 0.0, "parting_Al1–C11_Å": 2.76, "bonded": "Al to 2 Al and 2 Rh; C to 1 Al; C to 1 Rh (×3)"}, "after": {"eV_against_the_top_on_the_structures_mesh": -0.13, "parting_Al1–C11_Å": 3.19, "bonded": "Al to 2 Al and 2 Rh; C to 1 Rh (×2); C to 1 Al"}}, "at_the_top": {"bonds_to_the_slab_Å": {"Al1–Rh(s)": [2.45, 2.47], "Al1–Al(s)": [2.79, 2.87], "C11–Al(s)": [2.55], "C13–Rh(s)": [2.36], "C15–Rh(s)": [2.33], "C17–Rh(s)": [2.3]}, "own_bonds_Å": {"Al1–C2": 1.98, "C2–C5": 1.54, "C9–C11": 1.42, "C11–C13": 1.46, "C13–C15": 1.44, "C9–C17": 1.43, "C15–C17": 1.47}, "bader_charge_e": 0.54, "bader_charges_e": {"Al1": 1.8, "C2": -0.67, "C5": 0.03, "C9": -0.07, "C11": -0.29, "C13": -0.11, "C15": -0.17, "C17": -0.12}, "work_function_eV": {"clean": 5.05, "with_it": 4.26}, "d_band_centre_of_the_bonded_atoms_when_clean_eV": -1.61, "largest_move_of_a_slab_atom_Å": 0.15, "wavenumbers_cm-1": "129i 44 52 92 115 117 134 136 145 205 227 258 263 300 563 571 581 604 682 741 769 773 807 866 871 899 929 949 960 976 1018 1031 1044 1165 1208 1222 1286 1294 1361 1365 1379 1393 1446 1455 2904 2920 2943 2976 2984 3063 3066 3092 3111 3115", "structure_Å": "Al1 0.00 0.00 1.82; C2 -0.37 0.48 3.70; H3 -0.60 -0.42 4.30; H4 -1.31 1.06 3.66; C5 0.73 1.32 4.37; H6 0.99 2.20 3.76; H7 0.43 1.68 5.36; H8 1.66 0.74 4.51; C9 3.31 -1.04 2.45; H10 3.49 0.00 2.73; C11 2.06 -1.70 2.52; H12 1.25 -1.38 3.17; C13 2.30 -3.12 2.22; H14 1.64 -3.91 2.57; C15 3.71 -3.29 2.02; H16 4.24 -4.20 2.30; C17 4.34 -1.96 2.10; H18 5.37 -1.83 2.42; Al(s) 1.76 -1.22 0.03; Al(s) -1.74 1.26 -0.08; Rh(s) 0.88 1.21 -0.15; Rh(s) -0.83 -1.20 -0.15; Rh(s) 2.67 -3.64 -0.04; Rh(s) 4.36 -1.24 -0.08"}}, "doubts": ["Some of these results are doubtful; see the notes after them."], "notes_on_the_results": {"doubts": ["Al(C2H5)(Cp)* has a ring that lies on the slab, and holds its Al by only one carbon, so it's well on the way to splitting."]}, "run_times": ["a search for a fragment's poses with the learned potential PET-MAD (82 atoms): 901 s on 16 vCPUs (Intel Xeon).", "a search for a step's saddles with the learned potential PET-MAD (82 atoms): 550 s on 16 vCPUs (AMD EPYC).", "rev-vdW-DF2 search for a saddle and its ends in our DFT code, with the learned potential PET-MAD choosing the steps, 2 runs (82 atoms): 454 to 1,926 s each on 16 vCPUs (Intel Xeon).", "rev-vdW-DF2 relaxation of a slab in our DFT code (64 atoms): 21 s on 16 vCPUs (AMD EPYC).", "rev-vdW-DF2 single point on a slab in our DFT code, with a search for lower electronic states, 3 runs (64 to 82 atoms): 12 to 162 s each on 16 vCPUs (AMD EPYC).", "r²SCAN+rVV10 single point on a slab in our DFT code, with a search for lower electronic states, 2 runs (64 to 82 atoms): 72 to 190 s each on 16 vCPUs (AMD EPYC, Intel Xeon).", "optB88-vdW single point on a slab in our DFT code, with a search for lower electronic states, 2 runs (64 to 82 atoms): 21 to 74 s each on 16 vCPUs (AMD EPYC, Intel Xeon).", "RPBE single point on a slab in our DFT code, with a search for lower electronic states, 2 runs (64 to 82 atoms): 18 to 76 s each on 16 vCPUs (AMD EPYC, Intel Xeon).", "searches for saddles and their ends with a learned potential, and not DFT (82 atoms): 8 s on one shared H100.", "rev-vdW-DF2 force constants of an adsorbate by finite differences in our DFT code, 3 runs (82 atoms): 347 to 1,012 s each on 16 vCPUs (AMD EPYC, Intel Xeon)."]}